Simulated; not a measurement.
{"formula": "Ca2Ag4Zn5", "space_group": "Fmmm", "property": "orbital make-up of the electronic states", "method": {"name": "r²SCAN, with Löwdin's projections of the states", "program": "our DFT code", "known_error": "In our tests on 61 crystals, our DFT code and VASP agreed within 0.05 eV on a centre and 1 point on a share nine times in ten, but another choice of orbitals often changes a share by 10 to 60% of itself, and typically moves a centre by 0.1 eV, or by 0.3 for an early metal's d and 0.7 for a metal's p."}, "notes": ["Our DFT code projects the states on free atoms' orbitals, made orthogonal by Löwdin's method, and our own script averages over energy, so counts and shares are approximate.", "A shell's centre is the mean energy of the middle 80% of its filled states, over all its element's atoms, and its marks are the means around their 10% and 90% points. Its count includes its share of the bonds, so a formally empty shell has one too.", "In our tests against measurement (in arXiv:1505.05245 and arXiv:2007.11150), r²SCAN put the d states of Zn and Cd 1.6 to 3.2 eV too high.", "Energies are from the Fermi level, and states are counted down to −12 eV, or −17 for Zn 3d. A shell may have gaps between its marks, so its centre is a mean and needn't be a level. Weight in a distant band can pull a mark far out, and the centre too.", "Densities of states are of both spins, and are converged to about 5%, except beside narrow peaks and in dips. Those at the Fermi level are averaged over about 0.1 eV, so beside a steep edge they take in its tail.", "The empty d shell of Ca is projected on for the shares, and not for the counts.", "The d shell of Ca is wide enough to take in part of the neighbours' states, so its weight at the Fermi level can be too high."], "caution": "Some of these results are doubtful; see the notes after them.", "values": {"filled_shells": {"Ag 4d": {"electrons_per_atom": 9.9, "centre_eV": -5.26, "lower_mark_eV": -6.3, "upper_mark_eV": -4.5}, "Zn 3d": {"electrons_per_atom": 10.0, "centre_eV": -7.55, "lower_mark_eV": -8.0, "upper_mark_eV": -6.9}}, "states_at_the_fermi_level_per_eV_per_atom": 0.44, "mean_states_per_eV_per_atom_in_ranges_from_the_fermi_level": {"−1.5 to 0 eV": 0.32, "−0.3 to 0 eV": 0.43, "0 to 0.3 eV": 0.41, "0 to 1.5 eV": 0.32}, "shares_at_the_fermi_level_percent": {"Ca 3d": 26, "Ag 4d": 3, "Zn 3d": 1, "the rest": 71}, "states_at_the_fermi_level_per_eV_per_atom_of_its_element": {"Ca 3d": 0.63, "Ag 4d": 0.034, "Zn 3d": 0.006}}, "structure": {"cell": {"a": 5.395, "b": 9.217, "c": 17.261}, "sites": [["Ca", "8i", 0, 0, 0.3655], ["Ag", "16m", 0, 0.1625, 0.128], ["Zn", "4a", 0, 0, 0], ["Zn", "8e", 0.25, 0.25, 0], ["Zn", "8f", 0.25, 0.25, 0.25]], "relaxed_in": "r²SCAN", "starting_structure": "a calculated one from the Alexandria database"}, "ground_state": {"method": "r²SCAN", "program": "our DFT code", "energy_above_hull_meV_per_atom": 36, "magnetic_order": "none"}, "notes_on_the_results": {"notes": ["Within 1.5 eV of the Fermi level the density of states, per eV and atom and averaged over about 0.1 eV, is highest (0.45) at +0.05 eV. Within 1.5 eV of the Fermi level it is lowest (0.23) at −1.30 eV.", "The rest of the states lies in shells that aren't named, such as most elements' outer s, or in no orbital, as between the atoms. At the Fermi level it is so large that the named shells are a poor description. Most metals' empty p shells aren't projected on, so their neighbours' counts and shares take in part of that weight."]}, "run_times": {"this_property": ["Our DFT code, r²SCAN single point with density of states, 2 runs (11 atoms, 8×8×8 k-mesh, 15×15×15 k-mesh for the density of states): 50 to 53 s each on 16 vCPUs (AMD EPYC).", "Of these, the runs added for the analysis of the shells (methods run: r²SCAN) used 13 vCPU-minutes.", "Of these, the runs added for the analysis of the Fermi level (methods run: r²SCAN) used 14 vCPU-minutes.", "A calculation may also rest on runs that weren't added for it."]}}